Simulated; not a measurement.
{"formula": "Ba2LaCu5S6", "space_group": "C2/m", "property": "electronic permittivity and Born charges", "method": {"name": "HSE06 perturbation theory, with the ions held, on the structure from r²SCAN", "program": "dft", "known_error": "In our tests of HSE06 on 19 crystals without moments, the electronic permittivity was typically 2% from the measured one, and at worst 35% too low."}, "notes": ["The indices and the reflectance, at normal incidence, hold well below the gap and above the vibrations, and the polarisability is by Clausius and Mossotti's relation. A single permittivity is a mean over directions, and the single index and the reflectance follow from the mean electronic permittivity. The principal indices are listed lowest first, and the birefringence is their spread.", "Tensors have x along a and y in the plane of a and b, and a Born tensor is that of the atom at its site's listed position, with a row for each direction of the field. An element's sites are numbered in the structure's order.", "The structure's stability wasn't tested in HSE06.", "The remaining notes are on the crystal's structure and ground state.", "r²SCAN puts Cu's and Ag's filled d levels too high, so such a compound's gap is typically 0.6 to 1.1 eV too narrow, and can close."], "caution": "Some of these results are doubtful; see the notes after them.", "values": {"electronic_permittivity": 6.38, "refractive_index": 2.53, "principal_refractive_indices": [2.439, 2.564, 2.573], "birefringence": 0.135, "reflectance_below_the_gap": 0.187, "electronic_polarisability_Å3_per_formula_unit": 44.8, "electronic_permittivity_tensor": [[5.96, 0, 0.07], [0, 6.58, 0], [0.07, 0, 6.61]], "born_charges_e": [{"site": "Ba", "mean": 2.97, "tensor": [[3.5, 0, 0.05], [0, 2.67, 0], [0.06, 0, 2.76]]}, {"site": "La", "mean": 4.04, "tensor": [[2.68, 0, -0.24], [0, 4.26, 0], [-0.4, 0, 5.19]]}, {"site": "Cu1", "mean": 0.8, "tensor": [[0.76, 0, 0.02], [0, 0.7, 0], [-0.11, 0, 0.93]]}, {"site": "Cu2", "mean": 0.77, "tensor": [[0.51, 0, 0.05], [0, 1.04, 0], [0.16, 0, 0.75]]}, {"site": "Cu3", "mean": 0.65, "tensor": [[0.56, 0, 0], [0, 0.79, 0], [0, 0, 0.6]]}, {"site": "S1", "mean": -2.37, "tensor": [[-1.95, 0, -0.09], [0, -2.34, 0], [-0.32, 0, -2.82]]}, {"site": "S2", "mean": -1.93, "tensor": [[-1.9, 0, -0.1], [0, -1.93, 0], [-0.06, 0, -1.97]]}, {"site": "S3", "mean": -2.51, "tensor": [[-2.44, 0, 0.2], [0, -2.71, 0], [0.41, 0, -2.37]]}]}, "structure": {"cell": {"a": 13.824, "b": 4.088, "c": 10.349, "beta": 91.73}, "sites": [["Ba", "4i", 0.2619, 0, 0.7644], ["La", "2a", 0, 0, 0], ["Cu", "2d", 0, 0.5, 0.5], ["Cu", "4i", 0.1121, 0, 0.4749], ["Cu", "4i", 0.4667, 0, 0.252], ["S", "4i", 0.0612, 0, 0.2641], ["S", "4i", 0.3498, 0, 0.4286], ["S", "4i", 0.3637, 0, 0.0679]], "relaxed_in": "r²SCAN", "starting_structure": "a guess, made by putting other elements into another crystal's structure, and relaxing or resizing it with learned potentials"}, "ground_state": {"method": "r²SCAN", "program": "dft", "energy_above_hull_meV_per_atom": 5, "magnetic_order": "none"}, "notes_on_the_results": {"notes": ["Where the gap without exact exchange is narrow or closed, as it is here, HSE06's electronic permittivity can be far off."]}, "run_times": {"this_property": ["HSE06 single point (14 atoms, 36 k-points): 42 s on 16 vCPUs (Intel Xeon).", "HSE06 DFPT permittivity and Born charges with their ground state (14 atoms, 36 k-points, further k-points of its own for the field's response): 5.6 min on 32 vCPUs (Intel Xeon).", "Together these used 3.2 vCPU-hours."]}}